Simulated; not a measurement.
{"formula": "Mo0.625Cr0.375Te2", "space_group": "P6_3/mmc", "property": "random alloy", "of": {"alloy": "Mo1-xCrxTe2", "x": 0.375}, "method": {"name": "r²SCAN+rVV10 on a special quasirandom cell of 48 atoms, at 0 K and without the entropy of mixing; the gap is HSE06's without spin–orbit coupling, from that cell's highest filled level to its lowest empty one", "program": "The DFT code, and icet 4.0 for the arrangement", "known_error": "In our tests on 44 magnetic insulators of 3d metals, HSE06 missed the measured gap, mostly an edge of absorption, by 0.7 eV on average, and was usually too wide."}, "notes": ["The gap is that of one small arrangement, whose outermost levels may lie on a few atoms, so it can differ in a larger cell.", "Without a U, r²SCAN's gap in a compound with moments on an open d shell can be several times too narrow, or missing.", "HSE06 can hold up the moments of an open d shell, and open a false gap in a compound that is really a metal, or make a real gap far too wide.", "r²SCAN+rVV10 can choose the wrong magnetic order for an end member, or give one to a crystal that really has none.", "Spin–orbit coupling is left out, which may narrow the gap.", "The distances are means over each shared site's 6 nearest atoms.", "The formation energy is relative to bcc Mo, antiferromagnetic bcc Cr and trigonal Te."], "values": {"band_gap_eV": 0.23, "mixing_energy_meV_per_atom": 31.1, "interaction_parameter_eV_per_shared_site": 0.398, "formation_energy_eV_per_atom": -0.246, "net_spin_moment_μB_per_atom": 0.0, "mean_sizes_of_spin_moments_in_atomic_spheres_μB": {"Mo": 0.22, "Cr": 2.61}, "density_g_per_cm3": 7.16, "volume_Å3_per_atom": 25.86, "volume_above_vegards_law_percent": 0.0, "mean_nearest_neighbour_distances_Å": {"Mo–Te": 2.73, "Cr–Te": 2.69}}, "structure": {"cell": {"a": 3.569, "c": 14.063}, "sites": [[{"Mo": 0.625, "Cr": 0.375}, "2c", "1/3", "2/3", 0.25], ["Te", "4f", "1/3", "2/3", 0.6246]], "relaxed_in": "r²SCAN+rVV10", "starting_structure": "one between the relaxed MoTe2 and CrTe2, both begun in the structure of MoTe2, which is a measured one from the Crystallography Open Database"}, "ground_state": {"method": "r²SCAN+rVV10", "program": "dft", "energy_above_hull_meV_per_atom": 88}, "notes_on_the_results": {"notes": ["Among measured and predicted phases the hull is of MoTe2 (P6_3/mmc), Cr5Te8 (C2/m) and Te, and lies 57 meV per atom below the end members in this structure, from which the mixing energy is taken.", "The mixing energy takes the end members on the cell's own k-points, and would be 31.1 meV per atom with them on their usual meshes. In our tests on small cells of metals, the k-points left errors of up to 4 meV per atom in the mixing energy.", "The cell's spins were started in the antiferromagnetic order that was found for CrTe2. No other start was tried, so a lower state may exist, and a real alloy's spins may be disordered. The mixing energy is taken from each end member's own lowest state, which for MoTe2 has no moments.", "The structure is the supercell's average, in MoTe2's symmetry, and the atoms lie up to 0.14 Å from its sites. A learned potential took the relaxation's first steps, and DFT finished it."]}, "run_times": {"this_property": ["r²SCAN+rVV10 single point, 3 runs (6 atoms): from 2 s (98 k-points) to 8 s (432 k-points) on 4 vCPUs, summing to 16 s.", "r²SCAN+rVV10 relaxation, 3 runs (6 atoms): from 7 s (128 k-points, 3 steps) to 9 s (98 k-points, 7 steps) on 4 vCPUs, summing to 23 s.", "r²SCAN+rVV10 single point with band energies, 2 runs (6 atoms, 243 k-points): 5 s (bands at 14 k-points) and 13 s (bands at 91 k-points) on 4 vCPUs (Intel Xeon 6975P-C).", "r²SCAN+rVV10+SOC single point with band energies (6 atoms, 98 k-points, bands at 8 k-points): 23 s on 4 vCPUs (Intel Xeon Platinum 8488C).", "The learned potential PET-OMat, first guess at the structure, which DFT may not use (6 atoms): 6 s on 4 vCPUs (Intel Xeon).", "r²SCAN+rVV10 single point, 12 runs (6 atoms): from 8 s to 24 s (both of those: 300 k-points, spin-polarised, light settings) on 4 vCPUs (Intel Xeon), summing to 3.2 min.", "r²SCAN+rVV10 single point, 16 runs: from 8 s (12 atoms, 150 k-points, spin-polarised, light settings) to 9.5 min (48 atoms, 96 k-points, spin-polarised) on 16 vCPUs, summing to 19 min.", "r²SCAN+rVV10 relaxation, 14 runs (spin-polarised): from 12 s (6 atoms, 300 k-points, 5 steps) to 5.3 min (24 atoms, 64 k-points, 17 steps) on 16 vCPUs, summing to 23 min.", "r²SCAN+rVV10 relaxation, 2 runs (6 atoms, spin-polarised): 14 s (98 k-points, 2 steps) and 37 s (128 k-points, 6 steps) on 4 vCPUs (Intel Xeon).", "r²SCAN+rVV10 single point with band energies, 7 runs (spin-polarised): from 50 s (24 atoms, 192 k-points, bands at 35 k-points) to 25 min (48 atoms, 96 k-points, bands at 142 k-points) on 16 vCPUs, summing to 48 min.", "The learned potential PET-OMat, relaxations of the shaken end members, with the choice of their supercell (48 atoms): 72 s on 4 vCPUs (Intel Xeon).", "icet and the learned potential PET-OMat, search for a special quasirandom structure, and its relaxation to start DFT from (48 atoms): 51 s on 4 vCPUs (Intel Xeon).", "HSE06 single point with band energies (48 atoms, 6 k-points, bands at 3 k-points, spin-polarised): 14 min on 32 vCPUs (Intel Xeon).", "PBEsol+U single point, 6 runs (48 atoms, 4 k-points, spin-polarised): 19 s to 2.0 min each on 16 vCPUs, summing to 5.6 min.", "PBEsol+U search for the lowest filling of the orbitals (48 atoms, 4 k-points, spin-polarised, light settings): 2.0 min on 16 vCPUs (Intel Xeon).", "HSE06 single point (48 atoms, 6 k-points, spin-polarised): 4.7 min on 32 vCPUs (Intel Xeon).", "Together these used 36 vCPU-hours.", "Of these, the runs added for a random alloy's supercell (methods run: r²SCAN+rVV10, a learned potential, HSE06, PBEsol+U) used 36 vCPU-hours.", "A calculation may also rest on runs that weren't added for it.", "Its runs, timed or not, include those on its pure end members."]}}